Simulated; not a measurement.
{"formula": "ErMoO4F", "space_group": "P2_1/c", "property": "point defect", "of": {"defect": "Dy on Er's site"}, "method": {"name": "r²SCAN supercell at one k-point, searched from several starting structures in PBEsol, corrected for its size, and set against HSE06's band edges, with the 4f electrons of Dy held in the core, as many as Dy³⁺ has", "program": "VASP 6.6.1, with our DFT code for the band edges and the permittivity, and pydefect 0.10.1 for the correction", "known_error": "This sort of defect wasn't checked systematically, but donors' levels deeper than 0.1 eV were 0.4 eV from measured ones on average, and anion vacancies' 0.6 eV; any level at which the 4f shell of Dy gains or loses an electron is missing, and so is any charge that needs one; formation energies were 0.5 eV off for Schottky and Frenkel pairs, nearly all in halides, and a like calculation of neutral oxygen vacancies was 0.8 eV off."}, "notes": ["Charges from +2 to −2 were calculated, in a supercell of 84 atoms whose images lie 9.8 Å apart. There, at one mean-value k-point, away from Γ, VASP relaxed 15 defect structures with PBEsol, and then, with r²SCAN, the best at each charge that the defect held. A relaxation stops, often at its first step in the second functional, once it is predicted to gain under 4 meV more in the first or 8 meV in the second, and that gain is counted. One that runs out of steps may have up to 50 meV left. The size correction (after Kumagai and Oba) uses a static permittivity of 8.9 to 11.6 by axis.", "Aligned by the mean electrostatic potential, HSE06's valence-band top lies 0.72 eV below r²SCAN's, and its conduction-band bottom 0.38 eV above r²SCAN's, whose gap is 4.14 eV with the supercell's settings. The 4f electrons of Er are held in the core, so any band edge, level or trapping that they would bring is left out. Unless it is said below, a deep level stays put while those edges move, so its depth changes by that edge's shift.", "The 4f electrons of Dy are held in the core, so any band edge, level or trapping that they would bring is left out.", "An electron that might trap itself beside it wasn't sought. Only the nearest neighbours are listed, so longer bonds may be left out. In such a compound of Mo, HSE06's gap may be too wide as well as too narrow, and the levels' depths err with it. The edges' error also passes into the formation energies of charged states, and of those with a shallow or localised carrier.", "The remaining notes are on the crystal's structure and ground state.", "Er is calculated as trivalent, with its 4f electrons held in the core, so their moment and levels are left out. Its PAW file is pslibrary's, regenerated with an added f projector that was set by agreement with VASP.", "The gap in r²SCAN is usually too narrow, but the 4f levels that are left out, above all Pr's and Tb's, can really lie inside a wide gap, and make the real one narrower still."], "caution": "Some of these results are doubtful; see the notes after them.", "values": {"host_band_gap_eV": 5.24, "stable_charges": [0], "transition_levels": [], "formation_energy_with_fermi_level_at_valence_band_top_eV": {"0": -0.01}, "formation_energy_with_fermi_level_in_mid_gap_eV": -0.01, "growth_for_these_energies": {"favours_the_defect": "most", "chemical_potentials_from_elements_at_0_K_eV": {"Dy": -6.51, "Er": -6.55}, "in_equilibrium_with": ["solid DyMoO₄F from the Materials Project"]}}, "structure": {"cell": {"a": 5.161, "b": 12.183, "c": 6.587, "beta": 113.22}, "sites": [["Er", "4e", 0.1388, 0.0506, 0.3006], ["Mo", "4e", 0.4221, 0.1437, 0.871], ["O", "4e", 0.1905, 0.0651, 0.9625], ["O", "4e", 0.2602, 0.6536, 0.4039], ["O", "4e", 0.3081, 0.2219, 0.2945], ["O", "4e", 0.4976, 0.069, 0.6628], ["F", "4e", 0.0427, 0.5984, 0.9623]], "relaxed_in": "r²SCAN", "starting_structure": "a calculated one from the Materials Project"}, "ground_state": {"method": "r²SCAN", "program": "our DFT code", "energy_above_hull_meV_per_atom": 0, "magnetic_order_without_4f_moments": "none"}, "notes_on_the_results": {"notes": ["At a charge of 0, it has 2 F at 2.22 to 2.29 Å and 6 O at 2.28 to 2.40 Å, where Er had 2 F at 2.19 to 2.26 Å and 6 O at 2.27 to 2.38 Å. At a charge of +1 the defect has the localised hole. It is shared by two O, which close from 2.78 to 2.63 Å and hold 43% and 40% of its orbital.", "The following capture's numbers are only for information, and aren't settled, since the energy of one of its two charges isn't. At a charge of +1 the defect can capture an electron from the conduction-band bottom, which frees 4.55 eV. The atoms then move, by 3.1 amu^½ Å in mass-weighted distance, and give 0.96 eV to phonons, so the emission peaks at 3.59 eV. Of that relaxation, 0.27 eV is the correction for the cell's size, mostly for the ions' polarisation beyond it. The motion and its forces are only those within the cell. By the forces that set off that motion, the phonons' mean energy is 60 meV, and so the Huang–Rhys factor is 16. That makes the band 0.57 eV wide at half its height in the cold, and 0.62 eV at 300 K. The two states' parabolas cross 3.4 eV up, which is the classical barrier to capture without light. Any error in HSE06's gap passes into these energies.", "A hole traps itself beside it by 0.69 eV, and in the perfect crystal by 0.66 eV, so the defect hardly binds it, and the energy and levels at a charge of +1 aren't counted.", "These numbers aren't settled, and are only for information. With the Fermi level at the valence-band top, the formation energy came out at −0.70 eV at a charge of +1. A localised carrier's energy is from an orbital of the distorted cell without it, and moves with its band edge from r²SCAN to HSE06. Counted from the valence-band top, the runs put the level (+1/0) at 0.69 eV.", "F₂ and O₂ are taken as no richer than at 1000 K and 1 bar, and all else is at 0 K. When neutral it costs about nothing, so it mixes freely with the host."]}, "run_times": {"this_property": ["Our DFT code, r²SCAN single point (28 atoms, 24 k-points): 15 s on 4 vCPUs (AMD EPYC).", "Our DFT code, HSE06 single point with band energies (28 atoms, 18 k-points, bands at 3 k-points): 3.5 min on 16 vCPUs (AMD EPYC).", "Our DFT code, r²SCAN single point with band energies (28 atoms, 48 k-points, bands at 4 k-points): 10 s on 16 vCPUs (AMD EPYC).", "Our DFT code, r²SCAN DFPT Γ-point phonons, permittivity and Born charges with their ground state (28 atoms, 24 k-points): 32 min on 16 vCPUs (Intel Xeon).", "pydefect, finite-size charge corrections, 19 runs: 2 to 6 s each on 4 vCPUs (AMD EPYC), summing to 52 s.", "Its runs, timed or not, include those on the perfect crystal, and any on an element, but not those behind its hull of competing phases."]}}